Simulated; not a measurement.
{"formula": "Ag2MnCl6", "space_group": "R-3", "property": "Bader charges", "method": {"name": "r²SCAN+U+rVV10 (U = 1.7 eV on Mn), with Bader's analysis of the density", "program": "our DFT code", "known_error": "In our tests on over 100 crystals, our DFT code's and VASP's mean charges of an element differed by 0.01 e in the median, and by about 0.3 e at most, in perchlorates, where our DFT code's match a calculation with all the electrons."}, "notes": ["A Bader charge is not an oxidation state: in a salt it's usually smaller, and in an alloy it also counts how the atoms share the space.", "Our own script averages the atoms' charges, and gives any maximum of the density on a bond between two like atoms of a non-metal or metalloid to those atoms.", "The remaining notes are on the crystal's structure and ground state.", "In our tests on five chlorides and bromides, the gap in r²SCAN with a U was up to 1.5 eV too narrow.", "r²SCAN+U+rVV10 can choose the wrong magnetic order, or give one to a crystal that really has none."], "caution": "The crystal's structure or ground state is in some doubt; see the notes after the results.", "structure": {"cell": {"a": 6.421, "c": 16.416}, "sites": [["Ag", "6c", 0, 0, 0.2375], ["Mn", "3a", 0, 0, 0], ["Cl", "18f", 0.0506, 0.315, 0.0809]], "relaxed_in": "r²SCAN+U+rVV10 (U = 1.7 eV on Mn)", "starting_structure": "a guess, made by putting other elements into another crystal's structure, and relaxing or resizing it with learned potentials"}, "values": {"mean_charges_e": {"Ag": 0.67, "Mn": 1.64, "Cl": -0.5}, "mean_basin_volumes_Å3": {"Ag": 19.8, "Mn": 8.5, "Cl": 24.5}}, "ground_state": {"method": "r²SCAN+U+rVV10", "program": "our DFT code", "energy_above_hull_meV_per_atom": 47, "magnetic_order": "ferromagnetic"}, "notes_on_the_results": {"notes": ["The remaining notes are on the crystal's structure and ground state.", "The crystal's relaxation moved far from the starting structure."]}, "run_times": {"this_property": ["Our DFT code, r²SCAN+U+rVV10 single point with Bader charges (9 atoms, 256 k-points, spin-polarised): 16 s on 16 vCPUs (AMD EPYC)."]}}